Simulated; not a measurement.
{"formula": "Dy4Ir7Ge6", "space_group": "Im-3m", "property": "plasma frequency and Fermi velocity", "method": {"name": "r²SCAN", "program": "Our DFT code and BoltzTraP2 26.3.1", "known_error": "In our tests on 28 metals, its plasma frequencies missed the measured ones by 13% in the median and were mostly too high, most of all in the magnets Fe and FeSn, at 1.7 and 2.6 times the measured."}, "notes": ["BoltzTraP2 interpolated the bands from 35 irreducible k-points. The sums over the Fermi surface are at 300 K, without spin–orbit coupling. The plasma frequency is Drude's, unscreened. All electrons are taken to have one mean free path λ, which isn't calculated. Correlations that make electrons heavier are left out.", "The remaining notes are on the crystal's structure and ground state.", "Dy is calculated as trivalent, with its 4f electrons held in the core, so their moment and levels are left out. Its PAW file is pslibrary's, regenerated with an added f projector that was set by agreement with VASP.", "The ground state's values with spin–orbit coupling are our DFT code's without it, plus the changes that VASP finds in r²SCAN, since our DFT code can't add it with our PAW files that hold 4f electrons in the core."], "values": {"plasma_frequency_eV": 2.52, "rms_fermi_velocity_1e5_m_per_s": 3.73, "resistivity_times_mean_free_path_1e-16_ohm_m2": 31.4}, "structure": {"cell": {"a": 8.346}, "sites": [["Dy", "8c", 0.25, 0.25, 0.25], ["Ir", "2a", 0, 0, 0], ["Ir", "12d", 0.25, 0, 0.5], ["Ge", "12e", 0.3195, 0, 0]], "relaxed_in": "r²SCAN", "starting_structure": "a calculated one from the Materials Project"}, "ground_state": {"method": "r²SCAN", "program": "our DFT code", "energy_above_hull_meV_per_atom": 0, "magnetic_order_without_4f_moments": "none"}, "notes_on_the_results": {"notes": ["On their own k-mesh, these sums have 0.30 states per eV and atom at the Fermi level."]}, "run_times": {"this_property": ["Our DFT code, r²SCAN single point with band energies (17 atoms, 6×6×6 k-mesh, bands at 20 k-points): 24 s on 4 vCPUs (AMD EPYC).", "Our DFT code, r²SCAN single point with band energies, 2 runs (17 atoms, 6×6×6 k-mesh): 9 s (bands at 35 k-points) and 46 s (bands at 320 k-points) on 16 vCPUs (AMD EPYC).", "BoltzTraP2, band interpolation and Boltzmann transport, 2 runs (17 atoms, 6 bands): 3 s (20 irreducible k-points) and 3 s (35 irreducible k-points) on 4 vCPUs (AMD EPYC).", "Together these used 17 vCPU-minutes."]}}